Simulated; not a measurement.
{"property": "hyperfine couplings of a paramagnetic defect, as ESR and ENDOR would see them", "host": "diamond", "formula": "C", "defect": "O on a site of C next to a vacancy of C", "symbol": "O_C–v_C", "charge": -2, "spin_S": "1", "method": "Every coupling is calculated by DFT, and not measured, in the plane-wave PAW program VASP 6.6.1 (a patched build), with the tensors as in Szász, Hornos, Marsman and Gali (Phys. Rev. B 88, 075202). Each is under its method's name: the screened hybrid HSE06; DD-PBE0, an unscreened hybrid with a share of 1/ε∞ = 0.173 of exact exchange (with ε∞ from r²SCAN in our DFT code); the meta-GGA r²SCAN; or the GGA PBEsol. With less exact exchange a trapped carrier tends to spread further. The cell has 216 sites, on r²SCAN's lattice from our DFT code, with the Γ point alone, a cutoff of 400 eV and the PAW files C and O. The starting structure and the spin came from an earlier search over sites, shapes and spins, in r²SCAN and HSE06 in our DFT code. HSE06 relaxed it at that spin, aiming at forces under 0.05 eV/Å. Each method was then made self-consistent at that one structure and spin, from HSE06's orbitals. The contact term includes VASP's perturbative term for the core's polarisation at C and O, which VASP finds with a GGA's potential in every method. The calculation is scalar-relativistic, with no spin–orbit coupling, and so has no g shift and no orbital term. It has no vibrations either. Nuclear spins, moments and abundances are from EasySpin's table, after Stone (IAEA INDC(NDS)-0658 and 0650).", "lab_check": "For nuclei other than transition-metal guests' own, the method passed its check against 73 measured couplings of 45 centres: HSE06's median error in a coupling's size was 7%, with 65 within 30%. DD-PBE0's was 7%, r²SCAN's 10% and PBEsol's 19%. HSE06's median error in 16 measured quadrupole couplings' sizes was 8%, and 58 of 71 centres had the point group of their source's model. Signs weren't checked, and many of the measured values were read from abstracts or from others' tables. Another 8 measured centres have no finished calculation.", "known_error": "In tests in HSE06 on a few centres, the largest coupling of the atom with the most spin changed by up to 7% in a cell twice as large (5 centres, in SiC, AlN, Si₃N₄ and HfO₂), by up to 3% with a higher cutoff and finer grids (9 centres), and by under 1% when relaxed further (10). In the first two of those tests, weaker couplings changed by up to 11% and 6%. All of those were at the Γ point. For five more centres in smaller cells of InGaZnO₄, In₂O₃ and ZnO, three of them at a mean-value point, the higher cutoff and finer grids changed none by over 4%. In narrower gaps the spin reaches further, and the errors are larger: for Se⁺ in Si, in PBEsol, 512 sites on a mesh changed the nearest Si's coupling by about 20%, and a weaker one by over a factor of two. Each PAW file was tested on a few small radicals or free ions, against all-electron X2C in PySCF in the same functional, with the coupling's operator by our own code. Each isotope below has VASP's error in a for the worst test with s-like spin, and for the worst with pure p or d spin, whose a comes from polarisation alone, where there was such a test. Those errors are percentages of the all-electron HSE06 value, and a positive one lies on the side away from zero. With p or d spin, much of r²SCAN's and PBEsol's difference from HSE06 in a is this error in the core's treatment, so b and the atoms' spins compare the functionals more fairly. The field gradients weren't tested in that way. Quadrupole couplings of B, Zn, Ga, Ge and In may be somewhat off. Searching 61 defects again, with three times the random moves, found a lower state at 7 of their 183 stable charges (4%).", "definitions": "Couplings are for H = S·A·I, with the state's whole spin S, and include the sign of the isotope's magnetic moment. The isotropic part a is the contact term. The axial part b is half of the dipolar principal value of largest size, so an axial tensor has a + 2b along its axis and a − b across it. At g = 2, 28.0 MHz splits a line by 1 mT. Vzz is the electric field gradient's principal value of largest size, and η is |Vxx − Vyy|/|Vzz|. In the methods other than HSE06, b and Vzz are from the principal values whose axes lie nearest to HSE06's. An atom's spin is the net spin, in electrons, of all the space that is nearer to it than to any other atom, so a vacancy's is shared among its neighbours. The parts by angular momentum are those within its PAW sphere, which misses much of a diffuse orbital and can take in some of a neighbour's. Places are in Å from the defect's middle. They and the axes are in the Cartesian frame of the primitive cell below. A small v is a vacancy.", "notes": ["Another state, with Sz = 0, was relaxed too, and in HSE06 lies 0.16 eV above this one. That one has opposed spins, and so is a mixture of spin states, whose own energies usually lie further apart."], "structure_in_HSE06": {"in_words": "One O lies 0.41 Å from a 4-fold site of C, with 2 C at 1.40 Å. A 4-fold site of C is empty, 1.58 Å from the O.", "atoms_as_element_x_y_z_spin": ["O 0.60 -0.36 -0.36 0.02", "C 1.25 -1.37 0.36 0.00", "C 1.25 0.36 -1.37 0.00", "C -1.56 -0.57 1.29 0.51", "C -1.56 1.29 -0.57 0.51", "C 0.35 1.32 1.32 0.55"]}, "spin_on_all_atoms_by_element": {"HSE06": {"C": 1.98, "O": 0.02}, "DD-PBE0": {"C": 1.98, "O": 0.02}, "r²SCAN": {"C": 1.98, "O": 0.02}, "PBEsol": {"C": 1.98, "O": 0.02}}, "isotopes": {"¹⁷O": {"I": "5/2", "γ/2π_MHz/T": -5.774, "Q_barn": -0.0256, "natural_abundance_percent": 0.038, "tests_on_radicals": {"with s-like spin": {"all_electron_a_in_HSE06_MHz": -275, "VASP's_error_percent": {"HSE06": 3, "r²SCAN": 15, "PBEsol": 6}}, "with pure p spin": {"all_electron_a_in_HSE06_MHz": -58.8, "VASP's_error_percent": {"HSE06": 5, "r²SCAN": 69, "PBEsol": 19}}, "VASP's_error_in_b_in_HSE06_percent": 2}}, "¹³C": {"I": "1/2", "γ/2π_MHz/T": 10.708, "natural_abundance_percent": 1.07, "tests_on_radicals": {"with s-like spin": {"all_electron_a_in_HSE06_MHz": 288, "VASP's_error_percent": {"HSE06": 1, "r²SCAN": 9, "PBEsol": 5}}, "with pure p spin": {"all_electron_a_in_HSE06_MHz": 83.2, "VASP's_error_percent": {"HSE06": 5, "r²SCAN": 40, "PBEsol": 19}}, "VASP's_error_in_b_in_HSE06_percent": 3}}}, "about_the_shells": "No symmetry was imposed on the runs. The approximate point group has those of the crystal's operations that keep the nearby atoms within 0.07 Å (0.2 Å in a flexible network, if its bonds match), and the main spins and their couplings within 15%, in HSE06 or on a mesh if one was run. Spins and tensors are averaged over it, since the supercell and its k-point often have less symmetry than the defect. Where they split like nuclei by more than that, the group found is too low. A shell is the nuclei of one element that lie about as far from the defect's middle and whose principal values match within about 5% of the largest, by symmetry or by chance. Its values are their mean, and its place, neighbours and axis are those of one of them. Only the defect's own atoms, those with the most spin and the most strongly coupled are given, and none that lies nearly as close to the defect's image in the next cell. The values are for one frozen structure, whose spin can be gathered on fewer atoms than ESR finds. A real centre that hops or tunnels between like distortions shows their average, and one on another of the host's sites may differ.", "approximate_point_group": "Cs", "shells": [{"nucleus": "¹⁷O", "count": 1, "role": "the defect's own", "place_Å": "0.60 -0.36 -0.36", "from_the_nearest_atom_with_the_most_spin_Å": 2.39, "neighbours": "2 C at 1.40 Å", "spin_on_each_atom": {"HSE06": 0.022, "DD-PBE0": 0.022, "r²SCAN": 0.021, "PBEsol": 0.023}, "spin_in_its_sphere_in_HSE06": {"p": 0.009}, "isotropic_a_MHz": {"HSE06": -0.11, "DD-PBE0": -1.46, "r²SCAN": -2.47, "PBEsol": -10.6}, "core's_part_of_a_in_HSE06_MHz": 0.9, "axial_b_MHz": {"HSE06": -0.91, "DD-PBE0": -0.83, "r²SCAN": -0.79, "PBEsol": -0.38}, "principal_values_in_HSE06_MHz": [-1.92, 1.09, 0.51], "axis_of_b_in_HSE06": "-0.04 0.71 0.71", "quadrupole_coupling_eQVzz/h_MHz": {"HSE06": -13.3, "DD-PBE0": -13.1, "r²SCAN": -13.0, "PBEsol": -12.5}, "η_in_HSE06": 0.86}, {"nucleus": "¹³C", "count": 1, "role": "the one with the most spin in HSE06", "place_Å": "0.35 1.32 1.32", "neighbours": "3 C at 1.49 to 1.50 Å", "spin_on_each_atom": {"HSE06": 0.55, "DD-PBE0": 0.536, "r²SCAN": 0.546, "PBEsol": 0.461}, "spin_in_its_sphere_in_HSE06": {"s": 0.048, "p": 0.328}, "isotropic_a_MHz": {"HSE06": 140, "DD-PBE0": 132, "r²SCAN": 151, "PBEsol": 103}, "core's_part_of_a_in_HSE06_MHz": -33.3, "axial_b_MHz": {"HSE06": 29.8, "DD-PBE0": 29.1, "r²SCAN": 30.6, "PBEsol": 24.7}, "principal_values_in_HSE06_MHz": [199, 110, 110], "axis_of_b_in_HSE06": "0.59 0.57 0.57"}, {"nucleus": "¹³C", "count": 2, "place_Å": "-1.56 1.29 -0.57", "from_the_nearest_atom_with_the_most_spin_Å": 2.69, "neighbours": "3 C at 1.49 to 1.50 Å", "spin_on_each_atom": {"HSE06": 0.506, "DD-PBE0": 0.498, "r²SCAN": 0.501, "PBEsol": 0.469}, "spin_in_its_sphere_in_HSE06": {"s": 0.046, "p": 0.296}, "isotropic_a_MHz": {"HSE06": 138, "DD-PBE0": 132, "r²SCAN": 148, "PBEsol": 116}, "core's_part_of_a_in_HSE06_MHz": -29.6, "axial_b_MHz": {"HSE06": 26.8, "DD-PBE0": 26.5, "r²SCAN": 27.5, "PBEsol": 24.5}, "principal_values_in_HSE06_MHz": [192, 111, 111], "axis_of_b_in_HSE06": "0.56 -0.57 0.60"}, {"nucleus": "¹³C", "count": 2, "place_Å": "2.08 3.04 1.25", "from_the_nearest_atom_with_the_most_spin_Å": 2.43, "neighbours": "4 C at 1.54 to 1.55 Å", "spin_on_each_atom": {"HSE06": 0.03, "DD-PBE0": 0.03, "r²SCAN": 0.032, "PBEsol": 0.029}, "spin_in_its_sphere_in_HSE06": {"s": 0.005, "p": 0.018}, "isotropic_a_MHz": {"HSE06": 15.8, "DD-PBE0": 15.6, "r²SCAN": 17.4, "PBEsol": 14.8}, "core's_part_of_a_in_HSE06_MHz": -1.72, "axial_b_MHz": {"HSE06": 1.94, "DD-PBE0": 1.93, "r²SCAN": 2.04, "PBEsol": 1.8}, "principal_values_in_HSE06_MHz": [19.7, 13.9, 13.8], "axis_of_b_in_HSE06": "0.61 0.59 0.53"}, {"nucleus": "¹³C", "count": 1, "place_Å": "0.28 3.04 3.04", "from_the_nearest_atom_with_the_most_spin_Å": 2.43, "neighbours": "4 C at 1.53 to 1.55 Å", "spin_on_each_atom": {"HSE06": 0.029, "DD-PBE0": 0.029, "r²SCAN": 0.03, "PBEsol": 0.026}, "spin_in_its_sphere_in_HSE06": {"s": 0.004, "p": 0.018}, "isotropic_a_MHz": {"HSE06": 14.9, "DD-PBE0": 14.5, "r²SCAN": 15.9, "PBEsol": 12.4}, "core's_part_of_a_in_HSE06_MHz": -1.7, "axial_b_MHz": {"HSE06": 1.92, "DD-PBE0": 1.9, "r²SCAN": 1.99, "PBEsol": 1.73}, "principal_values_in_HSE06_MHz": [18.7, 13.0, 12.9], "axis_of_b_in_HSE06": "0.54 0.59 0.59"}, {"nucleus": "¹³C", "count": 2, "place_Å": "-1.49 3.02 -2.31", "from_the_nearest_atom_with_the_most_spin_Å": 4.42, "neighbours": "4 C at 1.54 to 1.56 Å", "spin_on_each_atom": {"HSE06": 0.029, "DD-PBE0": 0.029, "r²SCAN": 0.03, "PBEsol": 0.029}, "spin_in_its_sphere_in_HSE06": {"s": 0.004, "p": 0.018}, "isotropic_a_MHz": {"HSE06": 14.7, "DD-PBE0": 14.5, "r²SCAN": 16.0, "PBEsol": 13.4}, "core's_part_of_a_in_HSE06_MHz": -1.65, "axial_b_MHz": {"HSE06": 1.86, "DD-PBE0": 1.87, "r²SCAN": 1.95, "PBEsol": 1.83}, "principal_values_in_HSE06_MHz": [18.4, 12.9, 12.8], "axis_of_b_in_HSE06": "0.53 -0.59 0.61"}, {"nucleus": "¹³C", "count": 2, "place_Å": "-3.28 -2.32 1.24", "from_the_nearest_atom_with_the_most_spin_Å": 5.14, "neighbours": "4 C at 1.54 to 1.55 Å", "spin_on_each_atom": {"HSE06": 0.027, "DD-PBE0": 0.027, "r²SCAN": 0.028, "PBEsol": 0.026}, "spin_in_its_sphere_in_HSE06": {"s": 0.004, "p": 0.017}, "isotropic_a_MHz": {"HSE06": 13.8, "DD-PBE0": 13.5, "r²SCAN": 14.9, "PBEsol": 12.4}, "core's_part_of_a_in_HSE06_MHz": -1.55, "axial_b_MHz": {"HSE06": 1.75, "DD-PBE0": 1.75, "r²SCAN": 1.82, "PBEsol": 1.68}, "principal_values_in_HSE06_MHz": [17.3, 12.1, 12.0], "axis_of_b_in_HSE06": "0.59 0.61 -0.53"}, {"nucleus": "¹³C", "count": 2, "place_Å": "-3.28 -0.53 3.03", "from_the_nearest_atom_with_the_most_spin_Å": 4.42, "neighbours": "4 C at 1.54 to 1.55 Å", "spin_on_each_atom": {"HSE06": 0.026, "DD-PBE0": 0.026, "r²SCAN": 0.027, "PBEsol": 0.027}, "spin_in_its_sphere_in_HSE06": {"s": 0.004, "p": 0.016}, "isotropic_a_MHz": {"HSE06": 13.6, "DD-PBE0": 13.6, "r²SCAN": 15.0, "PBEsol": 14.3}, "core's_part_of_a_in_HSE06_MHz": -1.52, "axial_b_MHz": {"HSE06": 1.69, "DD-PBE0": 1.7, "r²SCAN": 1.77, "PBEsol": 1.69}, "principal_values_in_HSE06_MHz": [17.0, 12.0, 11.9], "axis_of_b_in_HSE06": "-0.58 -0.57 0.59"}], "zero_field_splitting": {"about": "It's for H = D(Sz² − S(S+1)/3) + E(Sx² − Sy²), and has only the electrons' magnetic dipole interaction, in one spin-polarised determinant. That leaves out spin–orbit coupling, which matters beside heavier atoms, or where two spins share one atom or a diatomic. It isn't corrected for spin contamination, which can change it by tens of per cent. A D or an E under about 150 MHz can be wholly the supercell's, and where E is near D/3, D's sign means little. Unless symmetry makes it zero, a small E beside a large D is rough, and is given only as a bound. It missed its check against 8 measured centres in diamond, SiC and h-BN: HSE06's median error in D's size was 42%, with 6 too large, and PBEsol's was 23%.", "D_MHz": {"HSE06": 3348, "DD-PBE0": 3234, "r²SCAN": 3190, "PBEsol": 2746}, "size_of_E_MHz": {"HSE06": 219, "DD-PBE0": 188, "r²SCAN": 248, "PBEsol": 64}, "axis_in_HSE06": "0.60 -0.56 -0.56"}, "agreement_between_methods": {"about": "Each is against HSE06. The overlap is 1 − Σ|s − s′|/Σ(|s| + |s′|) over all atoms, and is 1 where their spins are the same. The counts and the mean are over the shells above that have a principal value of 5 MHz or more in HSE06, and the mean is of the changes' sizes, in the principal value whose axis lies nearest to that of HSE06's largest.", "DD-PBE0": {"overlap_of_the_atoms'_spins": 0.99, "shells_with_the_same_sign_of_a": "7 of 7", "same_strongest_shell": true, "mean_change_in_the_largest_principal_value_percent": 2}, "r²SCAN": {"overlap_of_the_atoms'_spins": 0.98, "shells_with_the_same_sign_of_a": "7 of 7", "same_strongest_shell": true, "mean_change_in_the_largest_principal_value_percent": 7}, "PBEsol": {"overlap_of_the_atoms'_spins": 0.92, "shells_with_the_same_sign_of_a": "7 of 7", "same_strongest_shell": false, "mean_change_in_the_largest_principal_value_percent": 11}}, "host_crystal": {"space_group": "Fd-3m", "primitive_cell_Å": ["0.0000 1.7799 -1.7799", "-1.7799 -1.7799 0.0000", "0.0000 1.7799 1.7799"], "supercell_matrix": [[-3, 0, 3], [-3, 0, -3], [-3, -6, -3]], "nearest_image_Å": 10.7}, "run_times": ["a rough start in PBEsol or PBEsol+U, an HSE06 relaxation, and the couplings in HSE06 and then in the three other methods, in VASP (215 atoms): 2,990 s on 16 vCPUs (AMD EPYC).", "a rough start in PBEsol or PBEsol+U and an HSE06 relaxation of the other state, in VASP (215 atoms): 904 s on 16 vCPUs (AMD EPYC)."]}